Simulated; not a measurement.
{"formula": "RbSmMo2O8", "space_group": "Pbcn", "property": "point defect", "of": {"defect": "Zr on Sm's site"}, "method": {"name": "HSE06 supercell at one k-point, with the atoms held where r²SCAN left them after a search in PBEsol, and corrected for its size", "program": "VASP 6.6.1, with our DFT code for the band gap and the permittivities, and pydefect 0.10.1 for the correction"}, "notes": ["Charges from +1 to −1 were calculated, in a supercell of 96 atoms whose images lie 9.6 Å apart. There, at one mean-value k-point, away from Γ, VASP relaxed eleven defect structures with PBEsol, and then, with r²SCAN, the best at each charge that the defect held. A relaxation stops, often at its first step in the second functional, once it is predicted to gain under 4 meV more in the first or 8 meV in the second, and that gain is counted. One that runs out of steps may have up to 50 meV left. The size correction (after Kumagai and Oba) uses a static permittivity taken as 6.3 to 10.8 by axis. In our DFT code's perturbation theory with r²SCAN a polar vibration is too near zero in frequency to fix the permittivity, and that vibration is taken as real and very soft.", "The remaining notes are on the crystal's structure and ground state.", "Sm is calculated as trivalent, with its 4f electrons held in the core, so their moment and levels are left out. Its PAW file is pslibrary's, regenerated with an added f projector that was set by agreement with VASP.", "Sm's empty 4f level may really lie below the conduction band, and narrow the gap.", "The gap in r²SCAN is usually too narrow, unless a real 4f level lies inside it."], "caution": "Some of these results are doubtful; see the notes after them.", "values": {"stable_charges": null, "transition_levels": null}, "structure": {"cell": {"a": 5.142, "b": 19.161, "c": 8.147}, "sites": [["Rb", "4c", 0, 0.2282, 0.25], ["Sm", "4c", 0, 0.9945, 0.25], ["Mo", "8d", 0.0208, 0.4011, 0.5134], ["O", "8d", 0.1017, 0.3174, 0.9783], ["O", "8d", 0.2253, 0.4037, 0.3393], ["O", "8d", 0.2473, 0.4641, 0.0019], ["O", "8d", 0.2369, 0.41, 0.6834]], "relaxed_in": "r²SCAN", "starting_structure": "a measured one from the Crystallography Open Database"}, "ground_state": {"method": "r²SCAN", "program": "our DFT code", "energy_above_hull_meV_per_atom": 0, "magnetic_order_without_4f_moments": "none"}, "notes_on_the_results": {"notes": ["VASP then ran HSE06 on three of the defect's structures and on the perfect cell, with the atoms held. Those are the states that were stable in r²SCAN or might become so, with any other spin that lay lowest in PBEsol but that neither of the two could hold, and the hybrid hasn't tested any other charge. The valence-band top is the perfect cell's highest level, moved by r²SCAN's step from its k-point to the true top, and the gap of 5.1 eV is HSE06's by our DFT code. The 4f electrons of Sm are held in the core, so any band edge, level or trapping that they would bring is left out.", "Its levels in HSE06 aren't settled, since not every run finished soundly.", "Counting from the valence-band top, the study from r²SCAN's energies, in the same gap, has (+1/0) at 4.27 eV; (0/−1) at 4.79 eV. Not all of that study's levels are settled.", "These further numbers aren't settled. By HSE06's own states, at +1 and 0, (+1/0) lies 0.60 eV below the conduction-band bottom.", "The remaining notes are on the crystal's structure and ground state.", "Learned potentials relaxed some other structures of this formula and put them higher, and DFT didn't calculate them, so one may still be lower."], "on_the_method": {"known_error": "Twenty donors' levels were 0.13 eV from measured ones on average, but the eight deeper than 0.1 eV were 0.3 off and the worst 1.2."}}, "run_times": {"this_property": ["Our DFT code, r²SCAN single point (48 atoms, 12 k-points): 25 s on 4 vCPUs (Intel Xeon).", "Our DFT code, HSE06 single point with band energies (48 atoms, 8 k-points, bands at 1 k-point): 2.6 min on 32 vCPUs (Intel Xeon).", "Our DFT code, r²SCAN single point with band energies (48 atoms, 24 k-points, bands at 4 k-points): 14 s on 16 vCPUs (AMD EPYC).", "Our DFT code, r²SCAN DFPT Γ-point phonons, permittivity and Born charges with their ground state (48 atoms, 12 k-points): 37 min on 16 vCPUs (Intel Xeon).", "pydefect, finite-size charge corrections, 11 runs: 2 to 4 s each on 4 vCPUs, summing to 30 s.", "Its runs, timed or not, include those on the perfect crystal, and the semilocal search for the defect's structures."]}}